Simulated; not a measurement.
{"formula": "Ba3Ir2O7", "space_group": "I4/mmm", "property": "magnetic ground state among collinear orders", "method": {"name": "r²SCAN", "program": "The DFT code, and the DFT code for spin–orbit coupling, in r²SCAN's locally collinear form", "known_error": "On oxides and halides that come out as metals without a U in our tests, it told rightly whether a magnet has a net moment or is an antiferromagnet in 25 of 44, and gave moments to 32 of 38 that have no magnetic order. Its competing phases and elements may have used one too. Put on one zero, their energies agreed within 0.13 meV per atom in nine of ten, but about one magnetic run in fifty ended in another state."}, "notes": ["The moments are spins alone, and a site's is that within a sphere whose radius is about 0.4 of its atom's shortest bond. That holds only a third to three quarters of a 4d or 5d ion's spin.", "A label such as O3 counts that element's sites, in the structure's order.", "The values with spin–orbit coupling rest on a further run, with no atom moved and the spins started along c. All the others leave it out.", "Without a U, r²SCAN can turn an insulating oxide or halide with moments into a metal.", "The magnetic orders were compared without spin–orbit coupling, which is strong on Ir, and can change which is lowest.", "r²SCAN can give a metal moments that are too large, or that the real one lacks, and can choose the wrong order."], "caution": "Some of these results are doubtful; see the notes after them.", "structure": {"cell": {"a": 4.014, "c": 21.484}, "sites": [["Ba", "2a", 0, 0, 0], ["Ba", "4e", 0, 0, 0.1842], ["Ir", "4e", 0, 0, 0.4037], ["O", "2b", 0, 0, 0.5], ["O", "4e", 0, 0, 0.3095], ["O", "8g", 0, 0.5, 0.0958]], "relaxed_in": "r²SCAN", "starting_structure": "a calculated one from the Alexandria database"}, "values": {"magnetic_order": "antiferromagnetic", "kind_of_order_is_decided_in_this_method": true, "net_moment_μB_per_formula_unit": 0.0, "site_moments_μB": {"Ir": [0.36, -0.36], "O3": [0.11, -0.11]}, "with_spin_orbit": {"sizes_of_spin_moments_μB": {"Ir": 0.15}}, "without_it_on_the_same_k_points": {"sizes_of_spin_moments_μB": {"Ir": 0.35}}, "list_of_orders": [{"order": "spins opposed in none of the Ir–Ir pairs at 4.01 Å, all at 4.15 Å and none at 7.18 Å", "energy_meV_per_magnetic_atom": -8.7}, {"order": "the ground state's order (spins opposed in none of the Ir–Ir pairs at 4.01 Å, all at 4.15 Å and all at 7.18 Å)", "energy_meV_per_magnetic_atom": -8.6}, {"order": "parallel spins", "energy_meV_per_magnetic_atom": 0}, {"order": "spins opposed in none of the Ir–Ir pairs at 4.01 Å, none at 4.15 Å and all at 7.18 Å", "energy_meV_per_magnetic_atom": 0.4}]}, "ground_state": {"method": "r²SCAN", "program": "The DFT code, and the DFT code for spin–orbit coupling, in r²SCAN's locally collinear form", "energy_above_hull_meV_per_atom": 55}, "notes_on_the_results": {"notes": ["By their coarse meshes of k-points, the list's energies can be several meV off.", "Spins are parallel out to 4.01 Å, and opposed in all of the Ir–Ir pairs at 4.14 Å and in none at 5.68 Å. The spins form alternating (001) layers, 4.1 to 6.6 Å apart. The pairs that O bridges at over 140° are Ir–O–Ir at 4.01 Å (179°), all parallel; and Ir–O–Ir at 4.14 Å (180°), all opposed.", "This is the lowest state found from 13 collinear starts. The list's distances and energies, per Ir, are from rougher runs with fewer k-points, on the structure relaxed from parallel spins. With the two compared states relaxed and with the full k-points, this state lies 6.5 meV per Ir below parallel spins. The order that is lowest in the list has no final run to set against this one, so the pattern of the opposed spins is in doubt. The list leaves out further states, from +1.1 up.", "The run with the coupling was started afresh, and also from larger moments. The starts ended within 0.1 meV per atom of each other, and the first is given.", "With spin–orbit coupling, Ir's spin density can point many ways within each atom, and r²SCAN has no unique form for that. The run with it takes the locally collinear form, which follows the spin's direction at each point. The gap and Ir's spin can depend strongly on that choice, and on the code. The projected form, which is the DFT code's default and takes only the spin along one axis, tends to give narrower gaps, and the multicollinear form wider ones. None is known to be the most accurate.", "The integral of the spin density's size, whatever its direction, is 0.65 μB per formula unit with the coupling and 1.50 without it."]}}